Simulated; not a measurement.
{"material": "amorphous SiO₂/largely crystalline HfO₂ with an oxide layer of 50% Gd and 50% Y", "family": "dipole layers between amorphous silica and largely crystalline hafnia", "design": {"dopant": "Y", "codopant": "Gd", "share": 50}, "added_cations_1e14_per_cm2": {"Gd": 3.63, "Y": 3.63}, "method": "Learned potentials made this structure. NEP89 quenched the two films, and PET-MAD relaxed them, and then, with every mass set to 25 u, melted the middle of the stack at 5000 K, held it at 3200 K for 4.5 ps, cooled it to 1400 K in 9 ps and then to 100 K, and relaxed it. r²SCAN in VASP at 420 eV (PAW, Γ point, dipole correction) then relaxed it for up to 12 steps, towards 0.12 eV/Å. Atoms tagged 0 stayed where the potentials put them, and those tagged 2 moved as one body. A threshold shift is the vacuum step of a blank, which is the same stack with a layer of HfO₂, less this stack's. The learned potential is poor for open 4f shells, so it melted Y in place of Gd, and only the DFT relaxation tells the two apart. There Gd is trivalent, with its 4f electrons held in the core, so their levels are left out of the gap. Our DFT code has no PAW file of Eu, Gd or Yb with 4f in the core, so VASP calculated these cells. The undoped ones are our DFT code's.", "check_against_measurements": "This method missed its check: for six elements, differences between mean shifts were 0.32 V off, where 0.25 was allowed and predicting no change gives 0.44. That supports a large change's direction, and not its size. The other quantities are unchecked. Measured with Gd alone, in other stacks: about −0.35 V from a cap of unknown dose, though +0.11 V without the gate's silicon overlayer (Caraveo-Frescas et al., Applied Physics Letters, 2012). Measured with Y alone, in other stacks: −0.14 V for 0.1 nm of its oxide, and −0.22 V for 0.7 nm (Zheng et al., IEEE Transactions on Electron Devices, 2022).", "limits": "There is no silicon channel, gate metal or fixed charge, and the layer was put at the interface by hand. The potentials have no explicit long-range electrostatics. PET-MAD's energies favour large dipoles more than r²SCAN's do, so it probably exaggerates differences between layers. The slab's free faces can set its gap. The melt's height is fixed by an assumed volume for each oxide, which the added thickness mostly repeats.", "note": "This is one small glass. Its step scatters from glass to glass by 0.6 to 1.2 V, depending on the layer, so only the mean of many is a prediction. A state's shares are of its weight inside VASP's PAW spheres, and another division would give other shares.", "zero_of_the_shifts": "The blank only adds HfO₂ to HfO₂, which should shift nothing, yet its vacuum step lies 0.26 ± 0.05 V from that of the stack with no layer, for an unknown cause. So the zero of these shifts is unsure by about that much, and those from the blank were mostly more negative than the measured ones.", "threshold_shift_of_all_cells_V": {"mean": -0.5, "standard_error": 0.072, "cells": 128, "mean_from_the_stack_with_no_layer": -0.236}, "r2SCAN": {"vacuum_step_hafnia_less_silica_eV": -1.314, "slab_gap_eV": 3.72, "highest_filled_state_shares": {"Si": 0.0, "O": 0.91, "Hf": 0.06, "Gd": 0.01, "Y": 0.02}, "lowest_empty_state_shares": {"Si": 0.0, "O": 0.22, "Hf": 0.78, "Gd": 0.0, "Y": 0.0}, "threshold_shift_V": -0.291, "largest_force_left_eV_per_angstrom": 0.096, "dopants": {"Gd": {"effective_coordination_number": 5.84, "oxygen_bond_angstrom": 2.331, "share_of_its_oxygens_on_Si": 0.38, "share_of_its_oxygens_on_Hf": 0.86}, "Y": {"effective_coordination_number": 5.18, "oxygen_bond_angstrom": 2.249, "share_of_its_oxygens_on_Si": 0.5, "share_of_its_oxygens_on_Hf": 0.55}}, "Si_O_Si_bridges": 39, "oxygens_on_one_Si": 18, "O_O_bonds": 0}, "structure_from_the_learned_potentials": {"cell_angstrom": [10.5, 10.5, 30.0], "elements": "Si Si O O Si O O Si O Si Si Si O O O O Si Si O O O O Si O O O O O Si O Si O O O O O Si O Si O Si O O O O O O O O O Si O Si Si Si Si O Si O O O O O Si Si O O O O O O Si O Hf O Hf O O O O O O O O O Hf O Hf Hf O O O O O O Hf Hf O Hf Hf O O O O O O Hf Hf O Hf Hf Hf O O Hf O Hf O O Hf O Hf O O Hf Hf O Hf O O O O O O Hf O O O O Hf O Hf O O O O Gd Y O O O Y Gd Gd O Y Gd O O Y O O O O", "tags": "01100001000110100010110101011010010101101011100000010111000111101101010122212111112121121221121211112112222111212221222222221211222111221122111111111111111111111111", "positions_angstrom": [[4.136, 7.156, 6.627], [8.109, 9.083, 12.39], [0.208, 2.049, 14.647], [8.192, 3.64, 8.945], [0.783, 10.255, 6.279], [3.46, 0.611, 9.311], [5.888, 6.121, 8.845], [5.181, 5.48, 16.289], [10.328, 5.417, 8.223], [1.398, 2.364, 6.772], [1.23, 7.497, 6.198], [8.063, 8.843, 15.586], [7.618, 7.745, 11.6], [1.045, 3.868, 6.348], [3.45, 5.057, 11.124], [9.166, 0.664, 9.144], [3.33, 0.616, 7.703], [4.938, 7.411, 9.242], [7.788, 8.883, 13.984], [4.761, 0.127, 7.164], [8.698, 1.255, 13.408], [1.857, 1.165, 16.487], [5.347, 4.935, 7.823], [6.008, 1.679, 13.188], [4.253, 4.158, 8.732], [9.248, 4.614, 16.742], [7.31, 9.97, 7.38], [2.281, 7.095, 12.448], [8.706, 6.583, 11.244], [4.71, 5.647, 6.508], [7.45, 3.756, 10.43], [0.608, 2.029, 8.153], [0.932, 1.259, 5.643], [1.185, 0.532, 10.248], [3.703, 7.352, 8.185], [5.816, 3.808, 10.605], [5.804, 9.42, 7.448], [3.292, 2.622, 10.734], [1.596, 2.478, 15.525], [8.168, 1.87, 6.998], [10.49, 1.526, 9.599], [9.794, 10.191, 6.875], [9.741, 9.274, 12.223], [7.327, 10.354, 11.796], [6.879, 9.419, 16.579], [0.265, 6.257, 5.754], [1.03, 7.616, 7.827], [5.348, 8.243, 6.38], [2.071, 10.156, 7.297], [5.714, 8.797, 8.952], [7.937, 3.423, 7.371], [10.328, 2.357, 10.945], [8.584, 0.428, 7.622], [2.721, 1.098, 10.621], [4.218, 3.886, 10.324], [2.822, 6.539, 11.032], [6.418, 3.913, 7.195], [10.377, 4.962, 6.661], [2.784, 7.264, 5.77], [4.148, 7.435, 10.646], [9.651, 6.511, 12.584], [1.506, 6.568, 10.061], [2.76, 2.555, 14.441], [0.256, 6.779, 8.992], [7.345, 1.372, 12.408], [8.031, 5.146, 11.03], [2.973, 2.084, 7.074], [9.501, 7.174, 9.927], [0.846, 8.879, 5.427], [4.296, 5.72, 14.969], [8.918, 4.305, 6.416], [9.054, 2.345, 14.618], [3.544, 0.34, 24.508], [10.164, 7.337, 23.045], [6.03, 2.088, 22.745], [2.378, 0.94, 18.546], [6.028, 5.587, 22.752], [4.299, 9.922, 15.209], [6.672, 1.983, 18.136], [9.395, 5.896, 19.114], [3.783, 9.891, 18.179], [5.084, 0.26, 20.928], [0.779, 9.086, 22.753], [7.414, 3.259, 20.583], [0.776, 5.588, 22.758], [2.231, 6.57, 20.901], [8.846, 8.99, 19.21], [2.251, 2.088, 24.137], [4.65, 8.832, 16.731], [8.792, 3.836, 24.513], [8.753, 2.093, 22.549], [9.385, 9.674, 16.046], [2.264, 10.472, 20.3], [3.506, 2.095, 22.553], [7.587, 0.653, 20.144], [10.164, 3.838, 23.042], [9.094, 2.07, 20.487], [2.09, 5.256, 19.512], [0.636, 7.887, 13.13], [5.872, 1.969, 20.022], [6.029, 9.087, 22.75], [8.25, 7.292, 16.021], [9.952, 3.899, 20.869], [3.504, 9.086, 22.556], [3.542, 3.837, 24.511], [8.75, 5.586, 22.557], [2.25, 5.586, 24.142], [3.976, 9.171, 20.149], [7.023, 5.01, 18.681], [7.392, 9.099, 20.609], [2.25, 9.086, 24.14], [0.524, 9.244, 20.02], [8.792, 0.34, 24.503], [8.791, 7.337, 24.515], [7.499, 9.086, 24.138], [4.227, 7.314, 20.969], [10.167, 0.338, 23.036], [6.351, 3.836, 24.563], [3.501, 5.586, 22.555], [7.501, 2.088, 24.133], [3.541, 7.336, 24.51], [4.917, 0.338, 23.039], [6.354, 0.339, 24.563], [1.101, 3.836, 24.569], [3.561, 3.876, 19.1], [7.499, 5.586, 24.14], [4.093, 4.828, 17.386], [7.594, 3.603, 17.317], [1.104, 0.338, 24.563], [1.101, 7.339, 24.573], [6.351, 7.338, 24.565], [1.153, 9.629, 13.959], [1.798, 2.797, 18.981], [10.147, 0.358, 20.938], [4.913, 3.837, 23.038], [8.753, 9.084, 22.555], [4.765, 3.698, 20.683], [2.811, 7.898, 16.498], [0.779, 2.089, 22.75], [4.914, 7.335, 23.039], [5.596, 6.949, 16.913], [8.192, 5.211, 20.486], [0.319, 7.394, 21.025], [4.172, 1.978, 18.793], [7.742, 2.417, 11.26], [2.247, 8.086, 19.615], [8.313, 0.422, 17.718], [4.11, 1.016, 13.832], [5.947, 8.775, 19.263], [2.795, 0.528, 12.118], [8.329, 1.974, 16.002], [2.408, 5.882, 15.76], [9.123, 5.663, 14.854], [7.522, 7.13, 18.185], [0.566, 6.941, 14.889], [0.375, 0.78, 12.539], [1.165, 9.408, 16.126], [0.704, 10.099, 18.213], [7.463, 7.096, 20.635], [0.187, 4.259, 18.424], [9.333, 2.424, 18.518], [6.458, 4.541, 15.988], [1.382, 3.896, 16.316], [8.754, 3.775, 14.026]]}, "structure_after_r2SCAN": {"cell_angstrom": [10.5, 10.5, 30.0], "elements": "Si Si O O Si O O Si O Si Si Si O O O O Si Si O O O O Si O O O O O Si O Si O O O O O Si O Si O Si O O O O O O O O O Si O Si Si Si Si O Si O O O O O Si Si O O O O O O Si O Hf O Hf O O O O O O O O O Hf O Hf Hf O O O O O O Hf Hf O Hf Hf O O O O O O Hf Hf O Hf Hf Hf O O Hf O Hf O O Hf O Hf O O Hf Hf O Hf O O O O O O Hf O O O O Hf O Hf O O O O Gd Y O O O Y Gd Gd O Y Gd O O Y O O O O", "tags": "01100001000110100010110101011010010101101011100000010111000111101101010122212111112121121221121211112112222111212221222222221211222111221122111111111111111111111111", "positions_angstrom": [[4.136, 7.156, 6.627], [8.074, 9.203, 12.312], [0.142, 2.278, 14.608], [8.192, 3.64, 8.945], [0.783, 10.255, 6.279], [3.46, 0.611, 9.311], [5.888, 6.121, 8.845], [5.19, 5.774, 16.162], [10.328, 5.417, 8.223], [1.398, 2.364, 6.772], [1.23, 7.497, 6.198], [8.04, 9.102, 15.506], [7.592, 7.874, 11.496], [1.045, 3.868, 6.348], [3.417, 5.075, 11.142], [9.166, 0.664, 9.144], [3.33, 0.616, 7.703], [4.938, 7.411, 9.242], [7.766, 8.954, 13.904], [4.761, 0.127, 7.164], [8.66, 1.402, 13.404], [1.845, 1.471, 16.4], [5.347, 4.935, 7.823], [5.997, 1.844, 13.206], [4.253, 4.158, 8.732], [9.231, 4.87, 16.629], [7.31, 9.97, 7.38], [2.257, 7.125, 12.494], [8.679, 6.701, 11.166], [4.71, 5.647, 6.508], [7.45, 3.84, 10.419], [0.608, 2.029, 8.153], [0.932, 1.259, 5.643], [1.179, 0.58, 10.261], [3.703, 7.352, 8.185], [5.816, 3.896, 10.606], [5.804, 9.42, 7.448], [3.312, 2.641, 10.72], [1.548, 2.755, 15.414], [8.168, 1.87, 6.998], [10.479, 1.546, 9.591], [9.794, 10.191, 6.875], [9.698, 9.434, 12.158], [7.253, 10.482, 11.791], [6.804, 9.687, 16.436], [0.265, 6.257, 5.754], [1.03, 7.616, 7.827], [5.348, 8.243, 6.38], [2.071, 10.156, 7.297], [5.714, 8.797, 8.952], [7.937, 3.423, 7.371], [10.313, 2.431, 10.905], [8.584, 0.428, 7.622], [2.724, 1.122, 10.612], [4.215, 3.926, 10.332], [2.8, 6.565, 11.066], [6.418, 3.913, 7.195], [10.377, 4.962, 6.661], [2.784, 7.264, 5.77], [4.127, 7.442, 10.64], [9.641, 6.681, 12.489], [1.476, 6.601, 10.098], [2.657, 2.793, 14.263], [0.256, 6.779, 8.992], [7.311, 1.493, 12.408], [8.019, 5.254, 10.975], [2.973, 2.084, 7.074], [9.474, 7.252, 9.839], [0.846, 8.879, 5.427], [4.361, 6.008, 14.808], [8.918, 4.305, 6.416], [8.996, 2.576, 14.541], [3.439, 0.674, 24.374], [10.059, 7.671, 22.91], [5.925, 2.422, 22.61], [2.308, 1.26, 18.444], [5.923, 5.921, 22.618], [4.092, 10.166, 15.179], [6.593, 2.316, 18.046], [9.33, 6.206, 19.022], [3.656, 10.162, 18.055], [4.974, 0.592, 20.814], [0.674, 9.42, 22.618], [7.321, 3.585, 20.488], [0.671, 5.922, 22.624], [2.152, 6.892, 20.775], [8.766, 9.32, 19.149], [2.146, 2.422, 24.002], [4.57, 9.085, 16.66], [8.687, 4.17, 24.379], [8.648, 2.427, 22.415], [9.334, 10.0, 15.906], [2.18, 10.8, 20.191], [3.401, 2.429, 22.418], [7.493, 0.981, 20.06], [10.058, 4.172, 22.907], [8.989, 2.404, 20.378], [2.073, 5.585, 19.385], [0.604, 8.06, 13.042], [5.788, 2.291, 19.92], [5.924, 9.421, 22.615], [8.287, 7.595, 16.046], [9.86, 4.218, 20.767], [3.399, 9.42, 22.422], [3.437, 4.171, 24.377], [8.645, 5.92, 22.422], [2.145, 5.92, 24.007], [3.888, 9.498, 20.039], [6.982, 5.303, 18.59], [7.312, 9.424, 20.53], [2.145, 9.42, 24.006], [0.448, 9.582, 19.93], [8.688, 0.674, 24.369], [8.686, 7.671, 24.38], [7.394, 9.42, 24.003], [4.144, 7.648, 20.844], [10.062, 0.672, 22.902], [6.246, 4.17, 24.428], [3.396, 5.92, 22.42], [7.396, 2.422, 23.999], [3.436, 7.67, 24.375], [4.812, 0.672, 22.904], [6.248, 0.673, 24.428], [0.996, 4.17, 24.434], [3.504, 4.178, 18.943], [7.394, 5.92, 24.005], [4.133, 5.031, 17.219], [7.572, 3.902, 17.245], [0.999, 0.672, 24.428], [0.996, 7.673, 24.438], [6.246, 7.672, 24.431], [1.134, 9.794, 13.858], [1.741, 3.119, 18.844], [10.056, 0.702, 20.815], [4.808, 4.171, 22.903], [8.648, 9.418, 22.42], [4.674, 4.022, 20.54], [2.789, 8.057, 16.394], [0.674, 2.423, 22.615], [4.809, 7.669, 22.904], [5.528, 7.239, 16.837], [8.114, 5.529, 20.374], [0.239, 7.723, 20.912], [4.099, 2.273, 18.688], [7.735, 2.509, 11.252], [2.155, 8.419, 19.523], [8.264, 0.708, 17.634], [4.061, 1.242, 13.779], [5.863, 9.126, 19.174], [2.812, 0.577, 12.11], [8.232, 2.278, 15.924], [2.394, 6.121, 15.436], [8.945, 5.914, 14.754], [7.444, 7.464, 18.12], [0.476, 7.198, 14.794], [0.349, 0.957, 12.552], [1.188, 9.652, 16.048], [0.606, 10.428, 18.122], [7.389, 7.426, 20.55], [0.148, 4.594, 18.311], [9.234, 2.788, 18.42], [6.565, 4.957, 15.864], [1.379, 4.196, 16.163], [8.713, 3.979, 13.884]]}, "run_times": ["melt and quench of 2 cells with the learned potential PET-MAD, 64 runs (164 atoms): 1,919 to 4,267 s each on 4 vCPUs (AMD EPYC, Intel Xeon).", "r²SCAN relaxation in VASP, 128 runs (164 atoms): 941 to 3,904 s each on 16 vCPUs (AMD EPYC, Intel Xeon).", "HSE06 single point in VASP, 4 runs (164 atoms): 1,253 to 2,311 s each on 16 vCPUs (AMD EPYC, Intel Xeon)."]}